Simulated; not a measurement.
{"formula": "Pd15PtSn4", "space_group": "P4/mmm", "property": "optical response and colour of a metal", "method": {"name": "r²SCAN", "program": "dft", "known_error": "In our tests on 21 metals, its reflectance near 633 nm missed the measured one by 4 percentage points in the median, but by 19 to 28 in copper, TiN and AuAl₂, and in an earlier test by 38 in VN."}, "notes": ["The spectrum is that of independent particles, without local fields or spin–orbit coupling. The free electrons' damping isn't calculated, but taken as 0.1 eV. The transitions between bands are smeared by 0.1 eV, and their lifetimes, which would smooth peaks and dips, are left out.", "A reflectance is a flat surface's at normal incidence, and the colour is that of its mirror reflection in daylight. They and ε are means over polarisations. The film is free-standing and has that mean ε, and the sunlight is AM1.5G. The sphere is far smaller than the wavelength, and a value for a range is a mean over photon energy.", "The lowest plasmon is taken as the first energy at which ε₁ rises through zero with an ε₂ under 2, or under 5 if that zero is sharp."], "structure": {"cell": {"a": 4.001, "c": 19.74}, "sites": [["Pd", "1a", 0, 0, 0], ["Pd", "2e", 0, 0.5, 0.5], ["Pd", "2g", 0, 0, 0.197], ["Pd", "2g", 0, 0, 0.3986], ["Pd", "4i", 0, 0.5, 0.0981], ["Pd", "4i", 0, 0.5, 0.2973], ["Pt", "1c", 0.5, 0.5, 0], ["Sn", "2h", 0.5, 0.5, 0.1957], ["Sn", "2h", 0.5, 0.5, 0.3987]], "relaxed_in": "r²SCAN", "starting_structure": "a calculated one from the Alexandria database"}, "values": {"unscreened_plasma_energy_of_free_electrons_eV": 2.22, "least_unscreened_plasma_energy_over_polarisations_eV": 1.77, "polarisation_of_plasmon_and_onset": "across c", "lowest_plasmon_eV": null, "interband_onset_eV": null, "reflectance_percent": {"450 nm": 61, "550 nm": 66, "633 nm": 63, "650 nm": 64}, "permittivity_at_633_nm": {"ε1": -6.8, "ε2": 28}, "interband_ε2": {"0.5 eV": 101, "0.75 eV": 64, "1 eV": 59, "1.25 eV": 49, "1.5 eV": 35, "2 eV": 27, "3 eV": 12, "5 eV": 5.9}, "plasmonic_quality_−ε1/ε2_at_633_nm": 0.25, "colour_CIELAB": {"L*": 84, "a*": -2, "b*": 3, "C*": 4}, "sunlight_absorbed_by_an_opaque_piece_percent": 35, "daylight_through_a_10_nm_film_percent": 18, "width_of_hyperbolic_range_eV": 0.0, "absorption_of_a_small_sphere_in_water_um2_per_um3": {"400 to 700 nm": 15, "700 to 1350 nm": 3.5}, "mean_interband_ε2_from_800_to_2500_nm": 58}, "ground_state": {"method": "r²SCAN", "program": "dft", "energy_above_hull_meV_per_atom": 14, "magnetic_order": "none"}, "notes_on_the_results": {"notes": ["The free electrons' plasma energy is 2.22 eV (2.4 across c and 1.8 along c). The plasmon is given for light polarised across c, where the crystal conducts best. That polarisation's ε₁ first rises through zero at 0.23 eV, but with an ε₂ of 196 that is too damped to count as a plasmon. That polarisation has no plasmon up to 24 eV.", "For light polarised across c, the ε₂ of the transitions between bands is already over 1 at 0.3 eV, the lowest energy that is looked at, so no onset is given.", "The absorption of a small sphere of it in water has no strong, clear peak between 0.5 and 5 eV, but rises to 74 μm² per μm³ by 5 eV. The sphere's plasmon needs ε₁ near −3.5 and a small ε₂.", "From 0.46 eV to 0.77 eV, ε₁ is negative for one polarisation and positive for another, and that is the widest of several such stretches. But to count as hyperbolic it has to be larger in size than ε₂ in both, and no such range is 0.05 eV wide. Within that stretch it comes nearest at 0.56 eV, where ε is −13 + 92i across c and 24 + 83i along c."]}, "run_times": {"this_property": ["r²SCAN single point with independent-particle optics (20 atoms, 256 k-points, 128-point k-mesh for the optics, 349 bands, k·p interpolation between the k-points): 4.1 min on 16 vCPUs (Intel Xeon)."]}}